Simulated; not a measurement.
{"material": "amorphous SiO₂/largely crystalline HfO₂ with an oxide layer of 75% W and 25% Y", "family": "dipole layers between amorphous silica and largely crystalline hafnia", "design": {"dopant": "Y", "codopant": "W", "share": 75}, "added_cations_1e14_per_cm2": {"W": 5.44, "Y": 1.81}, "method": "Learned potentials made this structure. NEP89 quenched the two films, and PET-MAD relaxed them, and then, with every mass set to 25 u, melted the middle of the stack at 5000 K, held it at 3200 K for 4.5 ps, cooled it to 1400 K in 9 ps and then to 100 K, and relaxed it. r²SCAN at 500 eV (PAW, Γ point, dipole correction) then relaxed it for up to 12 steps, towards 0.12 eV/Å. Atoms tagged 0 stayed where the potentials put them, and those tagged 2 moved as one body. The undoped stacks' and crystalline oxides' values were calculated beforehand in the DFT code, with the same PAW files. A threshold shift is the vacuum step of a blank, which is the same stack with a layer of HfO₂, less this stack's.", "check_against_measurements": "This method missed its check: for six elements, differences between mean shifts were 0.32 V off, where 0.25 was allowed and predicting no change gives 0.44. That supports a large change's direction, and not its size. The other quantities are unchecked. No measured shift was compared for W. Measured with Y alone, in other stacks: −0.14 V for 0.1 nm of its oxide, and −0.22 V for 0.7 nm (Zheng et al., IEEE Transactions on Electron Devices, 2022).", "limits": "There is no silicon channel, gate metal or fixed charge, and the layer was put at the interface by hand. The potentials have no explicit long-range electrostatics. PET-MAD's energies favour large dipoles more than r²SCAN's do, so it probably exaggerates differences between layers. The slab's free faces can set its gap. The melt's height is fixed by an assumed volume for each oxide, which the added thickness mostly repeats.", "note": "This is one small glass. Its step scatters from glass to glass by 0.6 to 1.2 V, depending on the layer, so only the mean of many is a prediction. A state's shares are as the DFT code divides it among the atoms, and another division would give other shares.", "zero_of_the_shifts": "The blank only adds HfO₂ to HfO₂, which should shift nothing, yet its vacuum step lies 0.26 ± 0.05 V from that of the stack with no layer, for an unknown cause. So the zero of these shifts is unsure by about that much, and those from the blank were mostly more negative than the measured ones. This layer's mean shift is negative from the blank and positive from the stack with no layer, so the calculation doesn't show which way it moves a threshold.", "threshold_shift_of_all_cells_V": {"mean": -0.235, "standard_error": 0.076, "cells": 127, "mean_from_the_stack_with_no_layer": 0.027}, "r2SCAN": {"vacuum_step_hafnia_less_silica_eV": -0.006, "slab_gap_eV": 2.291, "highest_filled_state_shares": {"O": 0.96, "Si": 0.0, "Hf": 0.04, "W": 0.0, "Y": 0.0}, "lowest_empty_state_shares": {"O": 0.37, "Si": 0.0, "Hf": 0.08, "W": 0.55, "Y": 0.0}, "threshold_shift_V": -1.289, "largest_force_left_eV_per_angstrom": 0.381, "dopants": {"W": {"effective_coordination_number": 4.34, "oxygen_bond_angstrom": 1.824, "share_of_its_oxygens_on_Si": 0.14, "share_of_its_oxygens_on_Hf": 0.61}, "Y": {"effective_coordination_number": 6.14, "oxygen_bond_angstrom": 2.269, "share_of_its_oxygens_on_Si": 0.0, "share_of_its_oxygens_on_Hf": 0.54}}, "Si_O_Si_bridges": 46, "oxygens_on_one_Si": 4, "O_O_bonds": 0}, "structure_from_the_learned_potentials": {"cell_angstrom": [10.5, 10.5, 30.0], "elements": "O O Si O O O O Si O O O Si O O O Si O Si Si O O O O O O O Si O Si Si O O O Si O O Si O Si O Si O O O O Si O O Si O Si O O O O Si O O Si O O Si Si O O Si Si O Si Si O O O O Hf O O O O O O O O O Hf Hf O Hf Hf O O Hf O Hf O O O Hf O Hf Hf O O O O O O Hf Hf O O O Hf Hf O O Hf O Hf O O Hf O O O Hf O O O O Hf Hf O Hf O O O Hf O O O O Hf Hf O O O W O Y W O O O O O O O W W O Y O O W O O W O O O O O", "tags": "10001001100001100100101100100110101011111001100111110011100001001111001122121112221222121112211211212121222122111212121122221221111222112111212111111111111111111111111111111", "positions_angstrom": [[6.419, 9.05, 9.786], [10.329, 9.98, 5.341], [3.38, 1.358, 6.044], [6.757, 5.049, 8.238], [0.621, 9.247, 9.883], [6.169, 8.656, 5.541], [4.841, 9.188, 7.723], [3.718, 9.126, 11.698], [4.911, 5.09, 12.611], [3.032, 5.545, 5.116], [8.821, 7.913, 5.417], [7.364, 7.682, 6.084], [7.902, 3.769, 6.269], [8.523, 7.693, 10.348], [3.148, 1.933, 10.129], [0.332, 0.782, 6.16], [10.494, 8.426, 7.449], [4.253, 2.058, 8.989], [10.331, 9.633, 8.539], [9.469, 2.91, 8.265], [6.312, 3.849, 10.742], [4.723, 3.605, 8.865], [4.983, 5.973, 10.074], [5.387, 0.914, 9.26], [10.488, 4.592, 6.561], [1.016, 7.548, 5.15], [10.202, 3.592, 9.593], [3.54, 8.05, 5.778], [9.413, 3.357, 6.705], [5.251, 6.432, 11.614], [7.514, 4.001, 12.928], [0.295, 0.471, 7.763], [0.693, 2.703, 10.5], [10.304, 8.426, 5.819], [6.81, 6.541, 11.813], [1.853, 0.997, 5.724], [0.912, 9.519, 11.452], [5.744, 5.929, 15.141], [3.964, 1.519, 13.066], [9.23, 6.065, 12.361], [1.932, 1.95, 11.161], [9.912, 2.078, 5.837], [6.963, 6.157, 5.781], [5.305, 2.466, 12.902], [0.712, 4.747, 9.02], [3.625, 4.202, 5.882], [1.872, 6.428, 7.282], [2.196, 8.683, 11.972], [7.797, 8.524, 9.136], [3.879, 9.365, 10.108], [5.75, 4.664, 9.452], [1.318, 0.553, 11.586], [3.558, 1.579, 7.651], [3.666, 2.724, 5.193], [3.683, 1.149, 14.63], [5.124, 9.799, 9.181], [4.17, 0.067, 12.341], [4.324, 0.111, 5.577], [2.386, 6.914, 5.798], [5.187, 4.408, 6.25], [7.48, 7.823, 7.684], [8.238, 7.274, 11.912], [4.714, 9.126, 6.122], [2.556, 3.998, 7.106], [7.093, 3.698, 15.967], [8.966, 4.464, 12.288], [6.02, 3.807, 12.332], [2.704, 2.412, 12.535], [6.7, 4.818, 6.627], [1.29, 4.928, 7.517], [9.114, 4.068, 10.708], [8.754, 9.8, 8.863], [6.371, 5.724, 24.82], [1.121, 8.478, 23.059], [4.739, 8.412, 20.684], [1.113, 5.751, 22.868], [9.856, 9.002, 21.178], [7.81, 6.425, 16.768], [9.927, 4.215, 18.586], [4.625, 8.48, 23.047], [4.624, 0.505, 22.862], [6.372, 0.474, 24.815], [8.6, 9.046, 15.738], [2.869, 5.726, 24.814], [9.874, 9.598, 23.357], [8.12, 1.761, 24.452], [2.836, 4.048, 21.212], [8.12, 7.01, 24.449], [1.115, 8.167, 20.836], [2.894, 1.086, 20.244], [1.815, 9.007, 19.098], [4.621, 1.763, 24.446], [4.62, 3.229, 23.057], [2.521, 7.206, 17.806], [1.626, 2.867, 18.877], [9.871, 8.163, 24.884], [4.006, 3.826, 15.708], [8.08, 8.315, 20.303], [6.369, 8.166, 24.871], [4.168, 2.464, 20.993], [4.621, 7.015, 24.441], [8.74, 6.401, 20.014], [6.369, 2.916, 24.881], [6.352, 4.353, 21.13], [1.117, 3.226, 23.056], [9.868, 5.721, 24.82], [8.127, 8.475, 23.059], [3.771, 5.438, 14.715], [9.866, 4.345, 23.349], [9.868, 2.914, 24.877], [4.25, 8.932, 14.553], [9.209, 8.49, 18.537], [0.017, 2.413, 17.662], [2.868, 4.346, 23.349], [7.49, 10.067, 19.266], [2.874, 8.165, 24.87], [1.194, 4.5, 20.005], [9.874, 0.473, 24.828], [8.287, 4.479, 20.313], [3.801, 6.906, 19.559], [2.869, 2.915, 24.876], [2.874, 9.598, 23.345], [8.127, 0.5, 22.871], [4.622, 5.75, 22.864], [0.96, 6.536, 19.743], [1.119, 1.762, 24.448], [2.876, 0.474, 24.813], [3.115, 6.691, 15.986], [0.263, 9.952, 15.012], [6.437, 9.248, 21.31], [5.321, 5.393, 19.626], [6.371, 4.347, 23.351], [8.118, 3.222, 23.057], [1.118, 7.012, 24.448], [1.053, 0.49, 17.844], [4.396, 3.438, 19.273], [8.118, 5.75, 22.867], [10.163, 9.542, 17.115], [10.25, 5.479, 15.712], [2.877, 8.926, 21.367], [1.117, 0.503, 22.867], [2.214, 5.194, 18.11], [6.378, 9.598, 23.346], [3.237, 3.544, 17.534], [4.509, 7.751, 12.106], [9.656, 2.797, 15.769], [8.525, 2.373, 19.835], [6.522, 5.235, 16.625], [6.271, 7.14, 20.037], [9.704, 6.388, 17.916], [7.18, 1.293, 19.335], [10.089, 4.246, 21.201], [5.914, 0.013, 16.004], [8.397, 0.626, 13.95], [8.094, 8.324, 13.133], [4.895, 5.352, 17.604], [10.209, 9.239, 12.452], [3.539, 1.313, 17.479], [0.384, 4.071, 14.959], [4.217, 10.192, 15.691], [10.054, 3.769, 13.279], [7.67, 1.576, 15.9], [1.455, 3.185, 16.314], [1.904, 4.717, 14.17], [9.224, 9.578, 14.106], [9.081, 0.903, 17.446], [6.476, 1.849, 17.83], [2.839, 0.126, 18.699], [4.389, 9.755, 19.236], [5.919, 1.538, 20.586], [7.042, 4.749, 18.634], [3.252, 9.309, 17.028], [0.729, 7.767, 17.056]]}, "structure_after_r2SCAN": {"cell_angstrom": [10.5, 10.5, 30.0], "elements": "O O Si O O O O Si O O O Si O O O Si O Si Si O O O O O O O Si O Si Si O O O Si O O Si O Si O Si O O O O Si O O Si O Si O O O O Si O O Si O O Si Si O O Si Si O Si Si O O O O Hf O O O O O O O O O Hf Hf O Hf Hf O O Hf O Hf O O O Hf O Hf Hf O O O O O O Hf Hf O O O Hf Hf O O Hf O Hf O O Hf O O O Hf O O O O Hf Hf O Hf O O O Hf O O O O Hf Hf O O O W O Y W O O O O O O O W W O Y O O W O O W O O O O O", "tags": "10001001100001100100101100100110101011111001100111110011100001001111001122121112221222121112211211212121222122111212121122221221111222112111212111111111111111111111111111111", "positions_angstrom": [[6.436, 9.056, 9.779], [10.329, 9.98, 5.341], [3.38, 1.358, 6.044], [6.757, 5.049, 8.238], [0.675, 9.258, 9.846], [6.169, 8.656, 5.541], [4.841, 9.188, 7.723], [3.772, 9.148, 11.686], [4.954, 5.089, 12.521], [3.032, 5.545, 5.116], [8.821, 7.913, 5.417], [7.364, 7.682, 6.084], [7.902, 3.769, 6.269], [8.555, 7.674, 10.305], [3.154, 1.892, 10.11], [0.332, 0.782, 6.16], [10.494, 8.426, 7.449], [4.264, 2.053, 8.985], [10.331, 9.633, 8.539], [9.469, 2.91, 8.265], [6.362, 3.842, 10.695], [4.723, 3.605, 8.865], [4.998, 5.985, 10.032], [5.414, 0.92, 9.232], [10.488, 4.592, 6.561], [1.016, 7.548, 5.15], [10.211, 3.595, 9.582], [3.54, 8.05, 5.778], [9.413, 3.357, 6.705], [5.297, 6.449, 11.563], [7.563, 3.993, 12.889], [0.295, 0.471, 7.763], [0.703, 2.676, 10.448], [10.304, 8.426, 5.819], [6.855, 6.532, 11.746], [1.853, 0.997, 5.724], [0.953, 9.498, 11.424], [5.878, 6.097, 14.848], [3.994, 1.555, 13.006], [9.253, 6.091, 12.369], [1.931, 1.931, 11.135], [9.912, 2.078, 5.837], [6.963, 6.157, 5.781], [5.344, 2.49, 12.856], [0.719, 4.753, 9.016], [3.625, 4.202, 5.882], [1.872, 6.428, 7.282], [2.255, 8.706, 11.956], [7.81, 8.522, 9.13], [3.897, 9.374, 10.088], [5.754, 4.664, 9.441], [1.304, 0.548, 11.587], [3.558, 1.579, 7.651], [3.666, 2.724, 5.193], [3.721, 1.215, 14.569], [5.143, 9.805, 9.174], [4.218, 0.118, 12.264], [4.324, 0.111, 5.577], [2.386, 6.914, 5.798], [5.187, 4.408, 6.25], [7.48, 7.823, 7.684], [8.269, 7.293, 11.884], [4.714, 9.126, 6.122], [2.556, 3.998, 7.106], [7.19, 3.896, 15.794], [9.018, 4.488, 12.269], [6.072, 3.82, 12.282], [2.718, 2.421, 12.482], [6.7, 4.818, 6.627], [1.29, 4.928, 7.517], [9.144, 4.105, 10.687], [8.758, 9.806, 8.859], [6.635, 5.937, 24.567], [1.385, 8.691, 22.806], [4.988, 8.555, 20.561], [1.377, 5.963, 22.615], [10.113, 9.133, 20.938], [8.107, 6.603, 16.387], [10.144, 4.446, 18.394], [4.889, 8.693, 22.795], [4.888, 0.718, 22.61], [6.636, 0.687, 24.562], [8.699, 9.108, 15.624], [3.133, 5.938, 24.561], [10.138, 9.811, 23.104], [8.383, 1.974, 24.2], [3.177, 4.249, 20.937], [8.384, 7.223, 24.197], [1.362, 8.276, 20.662], [3.31, 1.341, 19.991], [1.972, 9.186, 18.945], [4.885, 1.976, 24.193], [4.884, 3.441, 22.804], [2.743, 7.285, 17.654], [1.704, 2.945, 18.794], [10.135, 8.376, 24.632], [4.242, 4.02, 15.763], [8.307, 8.443, 20.108], [6.633, 8.378, 24.619], [4.692, 2.767, 20.715], [4.885, 7.228, 24.188], [8.934, 6.529, 19.796], [6.633, 3.128, 24.628], [6.49, 4.4, 20.845], [1.381, 3.438, 22.804], [10.132, 5.934, 24.567], [8.391, 8.688, 22.806], [3.898, 5.522, 14.626], [10.13, 4.558, 23.097], [10.132, 3.126, 24.624], [4.276, 9.03, 14.389], [9.409, 8.644, 18.352], [0.022, 2.493, 17.667], [3.132, 4.559, 23.097], [7.521, 10.054, 18.932], [3.138, 8.377, 24.618], [1.443, 4.651, 19.838], [10.138, 0.685, 24.576], [8.512, 4.598, 20.004], [3.974, 7.1, 19.446], [3.132, 3.127, 24.624], [3.138, 9.81, 23.093], [8.39, 0.712, 22.619], [4.886, 5.963, 22.611], [1.198, 6.69, 19.486], [1.383, 1.974, 24.196], [3.139, 0.686, 24.561], [3.174, 6.805, 15.783], [0.347, 10.037, 14.826], [6.687, 9.457, 21.072], [5.501, 5.622, 19.344], [6.635, 4.559, 23.098], [8.381, 3.434, 22.804], [1.382, 7.225, 24.196], [1.151, 0.641, 17.695], [4.679, 3.64, 18.914], [8.382, 5.962, 22.615], [10.388, 9.675, 16.944], [10.489, 5.558, 15.565], [3.114, 9.158, 21.126], [1.38, 0.716, 22.615], [2.535, 5.244, 17.983], [6.642, 9.81, 23.093], [3.287, 3.449, 17.401], [4.57, 7.768, 12.063], [9.761, 2.885, 15.726], [8.905, 2.469, 19.354], [6.724, 5.526, 16.359], [6.494, 7.249, 19.98], [9.895, 6.555, 17.709], [7.52, 1.308, 18.862], [10.286, 4.416, 20.966], [6.086, 0.078, 15.713], [8.496, 0.701, 13.775], [8.067, 8.394, 13.048], [5.266, 6.112, 17.401], [10.24, 9.113, 12.363], [3.696, 1.324, 17.264], [0.546, 4.098, 14.86], [4.369, 10.256, 15.57], [10.133, 3.777, 13.206], [7.784, 1.806, 15.624], [1.56, 3.234, 16.215], [2.083, 4.667, 14.05], [9.26, 9.625, 14.007], [9.084, 0.945, 17.28], [6.574, 1.895, 17.517], [3.089, 0.202, 18.609], [4.636, 9.864, 19.044], [6.348, 1.691, 20.18], [7.249, 4.941, 18.355], [3.472, 9.341, 16.925], [0.949, 7.916, 16.902]]}, "run_times": ["melt and quench of 2 cells with the learned potential PET-MAD, 64 runs (173 atoms): 2,105 to 6,368 s each on 4 vCPUs (AMD EPYC, Intel Xeon).", "r²SCAN relaxation, 128 runs (173 atoms): 142 to 796 s each on 16 vCPUs (AMD EPYC, Intel Xeon).", "HSE06 single point, 4 runs (173 atoms): 520 to 941 s each on 16 vCPUs (AMD EPYC, Intel Xeon)."]}